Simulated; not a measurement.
{"formula": "SrZnGe", "space_group": "P-6m2", "property": "plasma frequency and Fermi velocity", "method": {"name": "r²SCAN", "program": "The DFT code and BoltzTraP2 26.3.1", "known_error": "In our tests on 28 metals, its plasma frequencies missed the measured ones by 13% in the median and were mostly too high, most of all in the magnets Fe and FeSn, at 1.7 and 2.6 times the measured."}, "notes": ["BoltzTraP2 interpolated the bands from 216 irreducible k-points. The sums over the Fermi surface are at 300 K, without spin–orbit coupling. The plasma frequency is Drude's, unscreened. All electrons are taken to have one mean free path λ, which isn't calculated. Correlations that make electrons heavier are left out."], "caution": "The crystal's structure or ground state is in some doubt; see the notes after the results.", "structure": {"cell": {"a": 4.288, "c": 4.646}, "sites": [["Sr", "1a", 0, 0, 0], ["Zn", "1d", "1/3", "2/3", 0.5], ["Ge", "1f", "2/3", "1/3", 0.5]], "relaxed_in": "r²SCAN", "starting_structure": "a calculated one from the Materials Project"}, "values": {"plasma_frequency_eV": 2.71, "rms_fermi_velocity_1e5_m_per_s": 4.44, "resistivity_times_mean_free_path_1e-16_ohm_m2": 35.0, "lowest_plasma_frequency_eV": 1.85, "highest_plasma_frequency_eV": 3.05, "resistivity_times_mean_free_path_along_best_axis_1e-16_ohm_m2": 29.9, "resistivity_times_mean_free_path_along_worst_axis_1e-16_ohm_m2": 52.8}, "ground_state": {"method": "r²SCAN", "program": "dft", "energy_above_hull_meV_per_atom": 30, "magnetic_order": "none"}, "notes_on_the_results": {"notes": ["The plasma frequency is 3.05 eV in the ab plane and 1.85 along c, with a root mean square of 2.71. On their own k-mesh, these sums have 0.35 states per eV and atom at the Fermi level.", "The resistivity times λ is 29.9 × 10⁻¹⁶ Ω m² in the ab plane and 52.8 along c, with a harmonic mean of 35.0.", "The remaining notes are on the crystal's structure and ground state.", "The crystal lies 30 meV per atom above another structure of this formula, one built by analogy with a form of SrZnSi, in space group P6_3/mmc."]}, "run_times": {"this_property": ["r²SCAN single point with band energies, 3 runs (3 atoms, 9×9×9 k-mesh): from 7 s (bands at 96 k-points) to 12 s (bands at 320 k-points) on 4 vCPUs, summing to 28 s.", "BoltzTraP2, band interpolation and Boltzmann transport, 2 runs (3 atoms, 3 bands): 7 s (216 irreducible k-points) and 9 s (96 irreducible k-points) on 4 vCPUs (AMD EPYC).", "Together these used 2.9 vCPU-minutes."]}}